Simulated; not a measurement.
{"defect": "interstitial In", "place": "0.5 Å into the amorphous HfO₂ from interface 1, amorphous In₃GaZn₂O₈ under amorphous HfO₂", "stack": "amorphous HfO₂ on amorphous In₃GaZn₂O₈", "series": ["interstitial In in a stack of amorphous HfO₂ on amorphous In₃GaZn₂O₈, by its depth at interface 1, amorphous In₃GaZn₂O₈ under amorphous HfO₂"], "model": "The clean cell has 260 atoms and is 11.0 × 11.0 Å in the plane. It repeats 14 Å of amorphous In₃GaZn₂O₈ and 12 Å of amorphous HfO₂, with no vacuum. The periodic stack has 14 Å of amorphous In₃GaZn₂O₈ and 12 Å of amorphous HfO₂, with two abrupt interfaces and no hydrogen. Both glasses were melted and quenched together, with walls to keep their cations from mixing, on the learned potential NEP89, and then annealed on the learned potential PET-MAD, while a restraint kept the layers from polarising along the normal. This one was chosen from 8 that r²SCAN relaxed, by their energies, gaps, built-in fields and odd coordinations. It was quenched as InGaZnO₄, and In then replaced half of the Ga, evenly in depth and on the sites with more neighbours. r²SCAN aged it by keeping whichever of 812 local disturbances lowered it, and relaxed its atoms and its period at a fixed area. The glass rearranged on that replacement, with atoms moving by up to 2.3 Å, so a site may have other neighbours than in the InGaZnO₄ stack. The disorder of so small a cell leaves a built-in field of about 0.4 V/nm in the amorphous In₃GaZn₂O₈, in r²SCAN. It is one model of many possible local structures.", "method": "Plane-wave PAW DFT in our DFT code, with waves that fade out about a cutoff of 510 eV and end at 561, the one k-point (¼, ¼, ¼) and 0.01 eV of Gaussian smearing. The meta-GGA r²SCAN and the screened hybrid HSE06 each relaxed all the atoms, at a fixed lattice. The learned potential PET-MAD, which knows no charge, relaxed 76 starts near this site and proposed 19 forms. Rough neutral single points, and then the relaxed states' orbitals, suggested which charges could be stable with the Fermi level between about -0.4 and 3.9 eV on HSE06's scale below. No charge past ±4 was tried, nor past ±2 in a cell that differs from the clean one only by an O atom or an added H. r²SCAN relaxed the likeliest forms, and some that were built by rule, with the charge +3, +2, +1 or 0. In each charge that it held, it also relaxed any new form among the lowest two that another learned potential found from those forms and 32 or more distortions. That search had two rounds, whose starts and forms are counted together, repeats included. The second had more and other distortions, and handed up to twice as many forms to r²SCAN. HSE06 relaxed the lowest of them and further starts, with the charge +3, +2, +1 or 0. Each charge's lowest state was then solved again, in every functional, with a free spin and a search for lower electronic states. A charge counts only if it stays at the defect. Its periodic images are removed by this study's own solution of Komsa and Pasquarello's model, with a Gaussian charge and a fitted dipole between layers of calculated permittivity, lined up at the far atoms. As a check, HSE06 relaxed each state again in a cell of twice the area, without that search. A layer's band edges are calculated apart, in the same functional on a k-mesh, and lined up by the potential at its inner atoms. They are the bulk material's, and lack a thin layer's confinement, though a monolayer's are those of the lone sheet. A crystal's have r²SCAN's shift from spin–orbit coupling, which nothing else has, and a glass's lie in the tails of its bands. No energy has vibrations or temperature.", "known_errors": "Against 10 measured levels of dangling bonds at Si and SiC under SiO₂, HSE06 was 0.58 eV off on average (28% of the gap). That failed our check, as it did no better between like cases than predicting no change. On Si its +1/0 levels were on average 0.31 eV too low (28%), and its 0/−1 levels 0.13 eV too high (12%). On SiC those of a C adatom over a second-layer C, which may not be the measured centre, were 2.01 eV too high (62%). Against 46 measured levels of main-group defects in bulk crystals, placed in the middle of such stacks' channels, HSE06 gave a value for 43, and was 0.13 eV off on average (7% of the gap). That missed our marks, but beat predicting no change between like cases. Against 24 measured levels of transition metals placed likewise, HSE06 was 0.18 eV off on average (13% of the gap). That passed our check. Against 9 measured levels in insulators, which are less surely assigned, HSE06 gave a value for 7, and was 0.54 eV off on average (8% of the insulator's calculated gap), mostly too low. That missed our marks, but beat predicting no change between like cases. Against 36 measured valence offsets at insulators, HSE06 was 0.73 eV off on average (36% of their size), mostly too low. That missed our marks, but beat predicting no change between like cases. HSE06's isotropic hyperfine couplings were a median of 22% from 9 measured ones. That missed our marks, but beat predicting no change between like cases. A 4×4 k-mesh moved r²SCAN's formation energies of seven defects by up to 0.03 eV (about 1%) in a stack on Si that is 12 Å wide, and a Si vacancy's by 0.18 eV (about 5%) in one of 11 Å. The search for forms had one round unless the method says two, and it can miss a lower one, above all in a glass. After one round, a harder search put some charge over 0.1 eV lower in r²SCAN in 18 of 70 random defects, by 0.55 eV on average (19% of those formation energies) and up to 1.3. After two, a third round did so in 8 of 50 others, by 0.47 eV on average (23% of those formation energies) and up to 1.0. A state with fewer than two unpaired electrons had our DFT code's light search for lower electronic states, and its standard one lowered none of 180 such states. In 139 defects, VASP's r²SCAN levels on the same structures differed by 0.02 eV on average (0.8% of the first layer's HSE06 gap).", "notes": ["In HSE06 these atoms have left their sites in the clean stack, by up to 3.3 Å: in charge +3, +2 and +1, Zn55. The energies and levels of such a charge include that rearrangement.", "In HSE06's charge +3 the stack has rebonded well beyond the defect, and an atom over 5 Å away has moved by over 1 Å. Its energy and levels include that rearrangement.", "In HSE06's charge +3 and +2 the added atom has pushed one of the stack's own over 2 Å away. The place given is the added atom's, and the trap may lie several Å from it.", "In HSE06's charge +1 the atoms that have moved or rebonded reach nearly or right across the cell, so that form may need its own periodic images. ", "The defect may have further levels in its own layer's wider gap, since a charge whose orbital lies in the bands of amorphous In₃GaZn₂O₈ can't be kept on it here.", "At a level outside the gap of amorphous In₃GaZn₂O₈, one of the two charges would in time give its carrier to those bands. It stays at the defect here, since this thin cell's gap is wider or its own atoms hold it.", "In the cell of twice the area, the stack rearranged far from the defect in charge +3 and +2, so that gives no check."], "conventions": "Edges, levels and orbitals count from each functional's own valence edge of amorphous In₃GaZn₂O₈, where that layer comes nearest to the defect. A formation energy has the Fermi level there, and exchanges atoms with tetragonal In. A solid element has its r²SCAN structure, a dense k-mesh, and no spin unless it's Cr, Mn, Fe, Co or Ni. A hybrid's energy for a metal is a doubtful zero, as the program often warned there of an unstable state, and its search lowered Co and Ni by 0.1 to 0.3 eV an atom. Atoms keep their numbers in the clean stack. The near atoms' places count from the defect's centre, with z across the layers. Each is at its periodic image nearest that, so a bond may cross the cell's edge. An IAO charge is an atom's charge in our DFT code's intrinsic atomic orbitals. A distortion includes any shift of whole layers against each other, which so small a cell can exaggerate.", "band_edges_eV": {"HSE06": {"amorphous In₃GaZn₂O₈": {"valence": 0.0, "conduction": 2.26}, "amorphous HfO₂": {"valence": -0.42, "conduction": 5.13}}, "HISS": {"amorphous In₃GaZn₂O₈": {"valence": 0.0, "conduction": 3.19}, "amorphous HfO₂": {"valence": -0.47, "conduction": 5.89}}, "TASK": {"amorphous In₃GaZn₂O₈": {"valence": 0.0, "conduction": 2.07}, "amorphous HfO₂": {"valence": -0.59, "conduction": 4.72}}, "r²SCAN": {"amorphous In₃GaZn₂O₈": {"valence": 0.0, "conduction": 1.18}, "amorphous HfO₂": {"valence": -0.52, "conduction": 3.93}}}, "lowest held charges as the Fermi level rises through the gap of amorphous In₃GaZn₂O₈": {"HSE06": ["+3"], "HISS": ["+3", "+1"], "TASK": ["+3", "+1"], "r²SCAN": ["+3"]}, "charge_transition_levels": [{"charges": "+3/+2", "eV": {"HSE06": 3.26, "HISS": 3.91, "TASK": 2.55, "r²SCAN": 2.24}, "against amorphous In₃GaZn₂O₈": {"over the conduction edge": ["HSE06", "HISS", "TASK", "r²SCAN"]}, "in_HSE06": {"both_charges_can_be_the_lowest": false, "note": "The two charges differ in their bonds, so the distortion and any relaxation energy include that rebonding, which may have a barrier.", "from the edges of amorphous In₃GaZn₂O₈, eV": {"over_valence": 3.26, "under_conduction": -1.0}, "from the edges of amorphous HfO₂, eV": {"over_valence": 3.68, "under_conduction": 1.87}, "at the fixed atoms of charge +2": {"vertical_level_eV": 0.67, "relaxation_energy_eV": 2.59}}}, {"charges": "+3/+1", "eV": {"HSE06": 2.35, "HISS": 2.93, "TASK": 1.64, "r²SCAN": 1.45}, "against amorphous In₃GaZn₂O₈": {"over the conduction edge": ["HSE06", "r²SCAN"], "in the gap": ["HISS", "TASK"]}, "in_HSE06": {"both_charges_can_be_the_lowest": true, "note": "The two charges differ in their bonds, so the distortion and any relaxation energy include that rebonding, which may have a barrier.", "from the edges of amorphous In₃GaZn₂O₈, eV": {"over_valence": 2.35, "under_conduction": -0.09}, "from the edges of amorphous HfO₂, eV": {"over_valence": 2.77, "under_conduction": 2.78}}}, {"charges": "+2/+1", "eV": {"HSE06": 1.45, "HISS": 1.95, "TASK": 0.74, "r²SCAN": 0.65}, "against amorphous In₃GaZn₂O₈": {"in the gap": ["HSE06", "HISS", "TASK", "r²SCAN"]}, "in_HSE06": {"both_charges_can_be_the_lowest": false, "note": "The two charges differ in their bonds, so the distortion and any relaxation energy include that rebonding, which may have a barrier.", "from the edges of amorphous In₃GaZn₂O₈, eV": {"over_valence": 1.45, "under_conduction": 0.82}, "from the edges of amorphous HfO₂, eV": {"over_valence": 1.87, "under_conduction": 3.69}, "at the fixed atoms of charge +2": {"vertical_level_eV": 2.44, "relaxation_energy_eV": 0.99}, "at the fixed atoms of charge +1": {"vertical_level_eV": 0.42, "relaxation_energy_eV": 1.02}}}], "U = E(q+1) + E(q−1) − 2E(q), in eV, by q": {"+2": {"HSE06": -1.81, "HISS": -1.97, "TASK": -1.81, "r²SCAN": -1.59}}, "charge_states": [{"charge": "+3", "formation_energy_eV": {"HSE06": -4.74, "HISS": -6.47, "r²SCAN": -2.49}, "in_HSE06": {"net_spin_moment_mu_B": 0, "atoms": [{"atom": "In261", "bonds_angstrom": {"O182": 2.042, "O136": 2.065, "O76": 2.103, "O63": 2.122, "O229": 2.371}, "iao_charge": 1.14}, {"atom": "In5", "bonds_angstrom": {"O105": 1.99, "O250": 2.035, "O249": 2.087, "O260": 2.148}, "bond_angles_degrees": [86.9, 93.2, 102.6, 107.9, 123.3, 135.4], "iao_charge": 1.2, "iao_charge_in_the_clean_stack": 1.2}, {"atom": "O191", "bonds_angstrom": {"Ga11": 1.827, "Zn41": 1.969, "In26": 2.19}, "bond_angles_degrees": [105.5, 106.2, 120.9], "iao_charge": -0.94, "iao_charge_in_the_clean_stack": -0.92}, {"atom": "O195", "bonds_angstrom": {"In15": 2.097, "In2": 2.119, "Hf143": 2.172, "Hf144": 2.434}, "bond_angles_degrees": [88.3, 94.2, 106.6, 108.3, 110.0, 139.1], "iao_charge": -0.82, "iao_charge_in_the_clean_stack": -0.85}, {"atom": "In15", "bonds_angstrom": {"O218": 2.005, "O195": 2.097, "O182": 2.136, "O82": 2.175, "O250": 2.182}, "iao_charge": 1.15, "iao_charge_in_the_clean_stack": 1.16}, {"atom": "O237", "bonds_angstrom": {"Zn55": 1.886, "Hf144": 2.014, "In21": 2.234}, "bond_angles_degrees": [84.2, 135.0, 140.8], "iao_charge": -0.95, "iao_charge_in_the_clean_stack": -0.81}, {"atom": "Ga20", "bonds_angstrom": {"O197": 1.904, "O218": 1.94, "O112": 1.961, "O83": 1.967, "O227": 2.004}, "iao_charge": 1.05, "iao_charge_in_the_clean_stack": 1.03}, {"atom": "O82", "bonds_angstrom": {"Zn58": 1.942, "Zn55": 2.042, "In15": 2.175, "In21": 2.281}, "bond_angles_degrees": [79.6, 80.1, 106.0, 114.0, 118.2, 135.5], "iao_charge": -1.07, "iao_charge_in_the_clean_stack": -0.92}], "new_bonds_angstrom": {"In5–O260": 2.15, "In15–O250": 2.18, "Zn55–O82": 2.04, "Zn55–O109": 1.83, "Zn55–O237": 1.89, "O63–In261": 2.12, "O76–In261": 2.1, "O136–In261": 2.07, "Hf144–O195": 2.43, "O182–In261": 2.04, "O229–In261": 2.37}, "broken_bonds_angstrom": {"In5–O191": 2.81, "In5–O195": 3.77, "In15–O237": 2.8, "Ga20–O82": 2.64, "Zn42–O260": 2.38, "Zn55–O63": 3.72, "Zn55–O76": 5.12, "Zn55–O136": 3.68, "O129–Hf159": 3.02, "Hf170–O229": 3.14, "Hf171–O182": 3.1}, "largest_move_of_a_host_atom_angstrom": {"within 5 Å": 3.34, "beyond": 1.01}, "included_correction_for_periodic_images_eV": 0.34, "near_atoms_angstrom": {"In261": [0.03, 0.49, -0.22], "O182": [-1.26, -1.07, -0.45], "O136": [-0.65, 1.03, 1.66], "O76": [1.76, -0.02, -1.29], "O84": [1.2, -1.73, 0.81], "O229": [1.94, 0.89, 1.14], "O63": [-0.87, 2.17, -1.15], "Hf143": [-0.49, -2.89, 0.47], "Zn41": [2.28, -1.89, -0.85], "Hf171": [-2.28, -0.06, 2.3], "Zn55": [-3.25, -0.58, -0.39], "Hf161": [2.83, 1.65, -0.6], "Hf173": [0.76, 2.55, 2.06], "Hf146": [2.24, -0.83, 2.38], "In15": [-1.79, -1.58, -2.45], "O109": [-3.26, 0.85, 0.75], "O250": [0.04, -0.85, -3.38], "O210": [1.74, 3.18, 0.3], "O195": [-1.36, -3.37, -1.46], "O82": [-3.48, -0.2, -2.38], "O191": [1.85, -3.06, -2.38], "Zn58": [-2.78, 1.52, -2.94], "O237": [-3.98, -2.26, -0.84], "Ga11": [1.51, -4.7, -1.65], "In5": [0.36, -2.39, -4.66], "O218": [-2.3, -1.8, -4.38], "Hf144": [-3.45, -4.18, -0.52], "In26": [3.47, -2.79, -3.83], "In21": [5.46, -1.04, -1.88], "In2": [-1.43, -4.99, -2.83], "O249": [-0.79, -4.13, -4.68], "Ga20": [-4.07, -1.11, -4.78], "O105": [1.91, -3.54, -5.13], "O260": [-0.49, -1.66, -6.49], "O227": [-5.28, -2.15, -3.57], "O83": [-3.05, -0.04, -6.08], "O197": [-5.42, 0.21, -5.04], "O112": [-4.19, -2.87, -5.64]}}, "higher_forms_without_the_electronic_search": {"r²SCAN": [{"eV_higher": 0.27, "net_spin_moment_mu_B": 0, "new_bonds_angstrom": {"In5–O260": 2.29, "Zn55–O82": 1.98, "Zn55–O109": 1.87, "O63–In261": 2.26, "O76–In261": 2.1, "O84–In261": 2.38, "O136–In261": 2.09, "Hf144–O195": 2.56, "O182–In261": 2.05, "O229–In261": 2.25}, "broken_bonds_angstrom": {"In5–O191": 2.6, "In5–O195": 3.51, "Ga20–O82": 2.49, "Zn55–O76": 4.51, "Zn55–O136": 3.21, "O129–Hf159": 2.86, "Hf170–O229": 3.09, "Hf171–O182": 2.89}}, {"eV_higher": 0.81, "net_spin_moment_mu_B": 0, "new_bonds_angstrom": {"In5–O218": 2.18, "Zn55–O132": 1.98, "Zn55–O250": 1.91, "Zn60–O213": 2.24, "O63–In261": 2.36, "O76–In261": 2.18, "O84–In261": 2.23, "O136–In261": 2.03, "Hf144–O195": 2.37, "Hf171–O255": 2.68, "O182–In261": 2.07, "O229–In261": 2.2}, "broken_bonds_angstrom": {"In5–O195": 3.28, "Ga20–O218": 2.61, "Zn48–O132": 2.39, "Zn55–O76": 2.91, "Zn55–O136": 4.14, "O129–Hf159": 3.39, "Hf170–O229": 3.04, "Hf171–O182": 3.54}}]}}, {"charge": "+2", "formation_energy_eV": {"HSE06": -1.48, "HISS": -2.56, "r²SCAN": -0.24}, "in_HSE06": {"net_spin_moment_mu_B": 1, "atoms": [{"atom": "In261", "bonds_angstrom": {"O136": 2.035, "O76": 2.119, "O182": 2.119, "O84": 2.242, "O229": 2.294, "O63": 2.481, "Zn55": 2.663}, "iao_charge": 0.96}, {"atom": "In5", "bonds_angstrom": {"O250": 2.061, "O105": 2.092, "O249": 2.113, "O218": 2.157, "O191": 2.234}, "iao_charge": 1.2, "iao_charge_in_the_clean_stack": 1.2}, {"atom": "O195", "bonds_angstrom": {"In15": 2.173, "In2": 2.176, "Hf143": 2.19, "Hf144": 2.456}, "bond_angles_degrees": [84.5, 89.3, 94.1, 106.6, 113.9, 139.4], "iao_charge": -0.83, "iao_charge_in_the_clean_stack": -0.85}, {"atom": "In9", "bonds_angstrom": {"O260": 2.094, "O132": 2.116, "O65": 2.123, "O83": 2.155, "O250": 2.349, "O218": 2.443}, "iao_charge": 1.16, "iao_charge_in_the_clean_stack": 1.18}, {"atom": "O121", "bonds_angstrom": {"Ga19": 1.933, "Zn59": 1.967, "In29": 2.091}, "bond_angles_degrees": [97.1, 100.7, 108.5], "iao_charge": -0.94, "iao_charge_in_the_clean_stack": -0.94}, {"atom": "Ga20", "bonds_angstrom": {"O197": 1.921, "O83": 1.934, "O82": 1.937, "O112": 1.98, "O227": 2.009}, "iao_charge": 1.05, "iao_charge_in_the_clean_stack": 1.03}, {"atom": "O218", "bonds_angstrom": {"In15": 2.147, "In5": 2.157, "In9": 2.443}, "bond_angles_degrees": [85.0, 105.0, 123.8], "iao_charge": -0.9, "iao_charge_in_the_clean_stack": -0.91}, {"atom": "In28", "bonds_angstrom": {"O78": 2.084, "O80": 2.125, "O63": 2.157, "O104": 2.17, "O90": 2.297}, "iao_charge": 1.16, "iao_charge_in_the_clean_stack": 1.16}], "new_bonds_angstrom": {"In5–O218": 2.16, "In15–Zn55": 2.68, "Zn55–O132": 1.94, "Zn55–O250": 1.93, "Zn55–In261": 2.66, "O63–In261": 2.48, "O76–In261": 2.12, "O84–In261": 2.24, "O136–In261": 2.03, "Hf144–O195": 2.46, "O182–In261": 2.12, "O229–In261": 2.29}, "broken_bonds_angstrom": {"In5–O195": 3.2, "In9–O121": 2.87, "Ga20–O218": 2.6, "In28–O132": 2.59, "Zn55–O76": 2.9, "Zn55–O136": 4.15, "Zn55–O182": 3.25, "Hf170–O229": 3.02}, "largest_move_of_a_host_atom_angstrom": {"within 5 Å": 2.07, "beyond": 0.32}, "hirshfeld_spins": {"Zn55": 0.22, "In15": 0.17, "O182": 0.1, "O63": 0.08}, "hyperfine_couplings_MHz": [{"atom": "In15", "isotope": "In-115", "isotropic": 1567.6, "principal_values": [1508.3, 1512.0, 1682.5]}, {"atom": "In261", "isotope": "In-115", "isotropic": 409.2, "principal_values": [391.6, 394.7, 441.3]}, {"atom": "Zn55", "isotope": "Zn-67", "isotropic": 334.9, "principal_values": [319.6, 325.0, 360.2]}, {"atom": "O182", "isotope": "O-17", "isotropic": -92.8, "principal_values": [-129.2, -75.2, -73.9]}], "localised_orbitals": [{"eV": 0.94, "spin": "up", "filling": 1.0, "share_on_the_near_atoms": 0.64, "largest_shares": {"Zn55": 0.24, "In15": 0.13, "O182": 0.1, "O63": 0.08}}], "included_correction_for_periodic_images_eV": 0.16, "near_atoms_angstrom": {"In261": [0.16, 0.18, 0.0], "O182": [-1.49, -1.14, 0.19], "O136": [-0.61, 1.05, 1.68], "O84": [1.21, -1.65, 0.76], "O76": [1.82, 0.06, -1.3], "O229": [1.99, 0.9, 1.18], "O63": [-0.71, 2.16, -1.21], "Zn55": [-0.78, 0.62, -2.45], "Zn41": [2.32, -1.78, -0.9], "Hf143": [-0.49, -2.94, 0.71], "Hf171": [-2.38, -0.02, 1.94], "In15": [-2.33, -1.5, -1.88], "Hf173": [0.76, 2.56, 2.02], "Hf161": [2.85, 1.69, -0.6], "O109": [-3.13, 1.16, 0.57], "Hf146": [2.3, -0.85, 2.41], "O250": [0.36, -0.47, -3.55], "O210": [1.74, 3.21, 0.26], "O195": [-1.32, -3.32, -1.27], "O104": [2.0, 2.18, -2.61], "Ga19": [1.94, 0.48, -3.45], "O191": [1.69, -2.96, -2.37], "In28": [0.17, 3.32, -2.81], "O132": [-1.31, 1.59, -4.04], "In5": [0.2, -2.48, -3.96], "O218": [-1.84, -1.77, -3.96], "O82": [-3.84, -0.2, -2.89], "Hf144": [-3.46, -4.17, -0.41], "In9": [-1.0, 0.01, -5.4], "O121": [1.78, 0.73, -5.36], "O90": [-1.82, 4.16, -3.59], "In2": [-1.5, -4.95, -2.71], "O78": [0.5, 5.37, -2.61], "O80": [0.49, 3.7, -4.87], "O249": [-0.85, -4.2, -4.61], "O105": [1.76, -3.29, -5.1], "Ga20": [-4.21, -0.94, -4.64], "Zn59": [1.97, 2.68, -5.49], "O83": [-3.09, -0.06, -5.94], "O260": [-0.66, -1.71, -6.55], "O227": [-5.41, -2.15, -3.57], "In29": [3.6, -0.16, -5.89], "O65": [-0.74, 1.54, -6.85], "O112": [-4.02, -2.71, -5.51], "O197": [5.49, 0.37, -5.15]}}}, {"charge": "+1", "formation_energy_eV": {"HSE06": -0.03, "HISS": -0.62, "r²SCAN": 0.41}, "in_HSE06": {"net_spin_moment_mu_B": 0, "atoms": [{"atom": "In261", "bonds_angstrom": {"O136": 2.051, "O182": 2.173, "O76": 2.212, "O84": 2.215, "O229": 2.416, "Zn55": 2.554}, "iao_charge": 0.79}, {"atom": "In5", "bonds_angstrom": {"O250": 2.047, "O105": 2.105, "O249": 2.109, "O218": 2.168, "O191": 2.241}, "iao_charge": 1.19, "iao_charge_in_the_clean_stack": 1.2}, {"atom": "O195", "bonds_angstrom": {"In15": 2.191, "In2": 2.193, "Hf143": 2.246, "Hf144": 2.387}, "bond_angles_degrees": [85.4, 91.9, 93.7, 108.1, 114.6, 137.3], "iao_charge": -0.84, "iao_charge_in_the_clean_stack": -0.85}, {"atom": "In9", "bonds_angstrom": {"O260": 2.113, "O132": 2.129, "O65": 2.136, "O83": 2.153, "O250": 2.24, "O218": 2.426}, "iao_charge": 1.16, "iao_charge_in_the_clean_stack": 1.18}, {"atom": "O121", "bonds_angstrom": {"Ga19": 1.941, "Zn59": 1.962, "In29": 2.09}, "bond_angles_degrees": [96.2, 99.7, 109.7], "iao_charge": -0.94, "iao_charge_in_the_clean_stack": -0.94}, {"atom": "In15", "bonds_angstrom": {"O237": 2.095, "O195": 2.191, "O218": 2.213, "O82": 2.294, "Zn55": 2.574}, "iao_charge": 0.72, "iao_charge_in_the_clean_stack": 1.16}, {"atom": "O182", "bonds_angstrom": {"Hf143": 2.107, "Hf171": 2.116, "In261": 2.173}, "bond_angles_degrees": [96.0, 96.8, 136.5], "iao_charge": -0.83, "iao_charge_in_the_clean_stack": -0.94}, {"atom": "Ga20", "bonds_angstrom": {"O82": 1.918, "O197": 1.932, "O83": 1.938, "O112": 1.983, "O227": 2.015}, "iao_charge": 1.05, "iao_charge_in_the_clean_stack": 1.03}], "new_bonds_angstrom": {"In5–O218": 2.17, "In15–Zn55": 2.57, "Zn55–O132": 1.98, "Zn55–O250": 2.02, "Zn55–In261": 2.55, "O76–In261": 2.21, "O84–In261": 2.22, "O136–In261": 2.05, "Hf144–O195": 2.39, "Hf171–O255": 2.57, "O182–In261": 2.17, "O229–In261": 2.42}, "broken_bonds_angstrom": {"In5–O195": 3.24, "In9–O121": 2.9, "In15–O182": 2.51, "Ga20–O218": 2.56, "Zn55–O76": 2.81, "Zn55–O136": 3.99, "Zn55–O182": 3.65, "O129–Hf171": 3.25, "Hf170–O229": 3.06}, "largest_move_of_a_host_atom_angstrom": {"within 5 Å": 1.96, "beyond": 0.37}, "localised_orbitals": [{"eV": 0.7, "spin": "both", "filling": 1.0, "share_on_the_near_atoms": 0.68, "largest_shares": {"Zn55": 0.19, "In15": 0.13, "O182": 0.11, "In261": 0.09}}], "included_correction_for_periodic_images_eV": 0.03, "near_atoms_angstrom": {"In261": [0.0, 0.0, 0.0], "O136": [-0.69, 1.03, 1.63], "O182": [-1.64, -1.28, 0.62], "O76": [1.78, 0.05, -1.31], "O84": [1.2, -1.69, 0.77], "O229": [1.93, 0.86, 1.16], "Zn55": [-0.77, 0.67, -2.34], "O63": [-0.79, 2.41, -1.28], "Zn41": [2.31, -1.76, -0.9], "Hf143": [-0.48, -3.03, 0.84], "In15": [-2.24, -1.37, -1.81], "Hf171": [-2.58, 0.11, 1.9], "Hf173": [0.72, 2.5, 1.98], "Hf161": [2.8, 1.65, -0.62], "Hf146": [2.32, -0.86, 2.38], "O109": [-3.18, 1.24, 0.44], "O210": [1.74, 3.19, 0.25], "O250": [0.35, -0.42, -3.64], "O195": [-1.35, -3.28, -1.22], "Ga19": [1.91, 0.52, -3.5], "O191": [1.69, -2.94, -2.36], "O132": [-1.29, 1.64, -3.99], "O237": [-3.95, -2.18, -0.92], "In5": [0.19, -2.43, -3.95], "O218": [-1.87, -1.75, -3.96], "O82": [-3.84, -0.13, -2.89], "Hf144": [-3.44, -4.1, -0.41], "In9": [-1.01, 0.04, -5.36], "O121": [1.79, 0.79, -5.42], "In2": [-1.51, -4.87, -2.72], "O249": [-0.85, -4.14, -4.63], "O105": [1.75, -3.24, -5.1], "Ga20": [-4.19, -0.9, -4.62], "Zn59": [1.99, 2.74, -5.49], "O83": [-3.08, -0.02, -5.94], "O260": [-0.68, -1.66, -6.57], "O227": [-5.42, -2.1, -3.57], "In29": [3.61, -0.12, -5.89], "O65": [-0.75, 1.56, -6.83], "O112": [-4.03, -2.66, -5.51], "O197": [5.5, 0.41, -5.16]}}, "higher_forms_without_the_electronic_search": {"r²SCAN": [{"eV_higher": 0.35, "net_spin_moment_mu_B": 0, "new_bonds_angstrom": {"In5–O260": 2.26, "In15–Zn55": 2.52, "Zn55–Zn58": 2.43, "Zn55–O109": 1.96, "Zn55–In261": 2.6, "Zn60–O213": 2.26, "O76–In261": 2.14, "O84–In261": 2.23, "O136–In261": 2.11, "Hf144–O195": 2.45, "Hf171–O255": 2.53, "O182–In261": 2.17, "O229–In261": 2.34}, "broken_bonds_angstrom": {"In5–O191": 2.69, "In5–O195": 3.62, "In15–O182": 2.85, "Zn55–O76": 3.95, "Zn55–O136": 3.04, "Zn55–O182": 2.97, "O129–Hf171": 3.31, "Hf170–O229": 3.12, "Hf178–O252": 2.89}}, {"eV_higher": 0.53, "net_spin_moment_mu_B": 0, "new_bonds_angstrom": {"In2–O218": 2.15, "In5–O218": 2.09, "In5–O260": 2.47, "In15–O63": 2.09, "In28–Zn55": 2.45, "In33–O104": 2.29, "Zn55–O132": 1.97, "Zn55–O250": 2.06, "Zn60–O213": 2.0, "O63–In261": 2.06, "O76–In261": 2.17, "O84–In261": 2.19, "O128–Hf172": 2.82, "O136–In261": 2.08, "Hf144–O195": 2.22, "Hf171–O255": 2.79, "O182–In261": 2.18, "O229–In261": 2.26}, "broken_bonds_angstrom": {"In2–O91": 2.96, "In5–O195": 3.83, "Ga20–O218": 3.12, "In23–O196": 2.54, "In28–O63": 3.87, "In28–O104": 3.16, "In28–O132": 2.96, "Zn42–O218": 2.81, "Zn48–O65": 2.66, "Zn55–O76": 2.86, "Zn55–O136": 4.39, "Zn55–O182": 4.36, "O63–Hf147": 3.39, "O129–Hf171": 2.94, "Hf170–O229": 3.1}}]}}], "charges_tried_and_not_held": {"HSE06": {"0": "an electron lay in the stack's own empty states, wholly or in part"}, "r²SCAN": {"0": "an electron lay in the stack's own empty states, wholly or in part"}}, "agreement_of_the_functionals": {"formation_energies_of_one_sign": "2 of 3"}, "run_times": ["r²SCAN relaxation in our DFT code, 13 runs (260 to 261 atoms): 135 to 1,357 s each on 16 vCPUs (AMD EPYC, Intel Xeon, Intel Xeon 6975P-C).", "search of the defect's forms with the learned potential PET-MAD, 2 runs (261 atoms): 619 to 725 s each on 16 vCPUs (AMD EPYC).", "r²SCAN single point with a search for lower states in our DFT code (260 atoms): 209 s on 32 vCPUs (AMD EPYC).", "r²SCAN rough single points on the proposed forms in our DFT code, 6 runs (261 atoms): 40 to 549 s each on 16 vCPUs (AMD EPYC, AMD EPYC 9755, Intel Xeon, Intel Xeon 6975P-C, Intel Xeon Platinum 8259CL).", "relaxations with a learned potential, and not DFT, 6 runs (261 atoms): 8 to 10 s each on one shared H100.", "r²SCAN relaxation in our DFT code, 11 runs (260 to 261 atoms): 17 to 37 s each on one H100.", "r²SCAN single point with a search for lower states in our DFT code, 3 runs (261 atoms): 19 to 28 s each on one H100.", "HSE06 relaxation in our DFT code (260 atoms): 35 s on one H200.", "HSE06 single point with a search for lower states in our DFT code (260 atoms): 1,199 s on 32 vCPUs (AMD EPYC).", "HSE06 relaxation in our DFT code, 9 runs (261 to 521 atoms): 26 to 169 s each on one H100.", "HSE06 single point with a search for lower states in our DFT code, 6 runs (261 atoms): 64 to 111 s each on one H100.", "HISS single point with a search for lower states in our DFT code, 3 runs (261 atoms): 84 to 113 s each on one H100.", "HISS single point with a search for lower states in our DFT code (260 atoms): 1,479 s on 32 vCPUs (AMD EPYC).", "TASK single point with a search for lower states in our DFT code, 3 runs (261 atoms): 21 to 31 s each on one H100.", "TASK single point with a search for lower states in our DFT code (260 atoms): 177 s on 32 vCPUs (AMD EPYC)."]}